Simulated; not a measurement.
{"series": "Ions by the loss of NMe2 from Hf(NMe2)3X, in the gas", "what_changes": "the ligand X", "about": "These values are gathered from the members' own records, and the series may have further members that aren't given here. A pair of members is compared in the methods that have both. The methods disagree on it if two put it in opposite orders, each by more than any stated margin, and it's otherwise too close to tell if one is within that margin. Signs are counted likewise. A percentage is null where the mean size is within the margin. Agreement between methods doesn't show that they're right.", "quantities": [{"quantity": "the threshold at 0 K of dissociative attachment, with the electron on what is lost, in eV", "methods_and_checks": ["A threshold is the least energy that an electron has to bring for the parts at rest, with no barrier or resonance calculated, and a negative one means that the step gives out energy. Single points in PySCF, in a triple-zeta basis with diffuse functions (quadruple zeta for CCSD(T)), on ωB97X-D3(BJ) structures, with a shared spin–orbit shift and, unless the value is vertical, zero-point energy. A member may never have been made. Each ion has the lowest form that any start reached. Other isomers weren't searched for, and may lie lower. Thresholds of attachment aren't checked against measurements."], "members": [{"member": "e⁻ + HfCp(NMe2)3 → HfCp(NMe2)2 + NMe2⁻ (X = Cp)", "ωB97M-V": 3.46, "PBE0-D3(BJ)": 3.33, "r²SCAN-D4": 3.25, "B2GP-PLYP-D3(BJ)": 3.53}, {"member": "e⁻ + Hf(MeCp)(NMe2)3 → Hf(MeCp)(NMe2)2 + NMe2⁻ (X = MeCp, methylcyclopentadienyl)", "ωB97M-V": 3.46, "PBE0-D3(BJ)": 3.34, "r²SCAN-D4": 3.25, "B2GP-PLYP-D3(BJ)": 3.53}, {"member": "e⁻ + Hf(EtCp)(NMe2)3 → Hf(EtCp)(NMe2)2 + NMe2⁻ (X = EtCp, ethylcyclopentadienyl)", "ωB97M-V": 3.44, "PBE0-D3(BJ)": 3.3, "r²SCAN-D4": 3.22, "B2GP-PLYP-D3(BJ)": 3.5}, {"member": "e⁻ + Hf(allyl)(NMe2)3 → Hf(allyl)(NMe2)2 + NMe2⁻ (X = allyl, allyl)", "ωB97M-V": 3.12, "PBE0-D3(BJ)": 2.94, "r²SCAN-D4": 2.88, "B2GP-PLYP-D3(BJ)": 3.18}, {"member": "e⁻ + HfH(NMe2)3 → HfH(NMe2)2 + NMe2⁻ (X = H)", "ωB97M-V": 3.86, "PBE0-D3(BJ)": 3.72, "r²SCAN-D4": 3.63, "B2GP-PLYP-D3(BJ)": 3.93}, {"member": "e⁻ + HfEt(NMe2)3 → HfEt(NMe2)2 + NMe2⁻ (X = Et)", "ωB97M-V": 3.81, "PBE0-D3(BJ)": 3.65, "r²SCAN-D4": 3.55, "B2GP-PLYP-D3(BJ)": 3.87}, {"member": "e⁻ + Hf(iPr)(NMe2)3 → Hf(iPr)(NMe2)2 + NMe2⁻ (X = iPr, isopropyl)", "ωB97M-V": 3.86, "PBE0-D3(BJ)": 3.69, "r²SCAN-D4": 3.58, "B2GP-PLYP-D3(BJ)": 3.9}, {"member": "e⁻ + Hf(CF3)(NMe2)3 → Hf(CF3)(NMe2)2 + NMe2⁻ (X = CF3, trifluoromethyl)", "note": "Hf(CF3)(NMe2)2 has 1 further Hf–F contact at a bonding distance (2.42 Å).", "ωB97M-V": 3.9, "PBE0-D3(BJ)": 3.81, "r²SCAN-D4": 3.66, "B2GP-PLYP-D3(BJ)": 4.01}, {"member": "e⁻ + Hf(vinyl)(NMe2)3 → Hf(vinyl)(NMe2)2 + NMe2⁻ (X = vinyl, vinyl)", "note": "Hf(vinyl)(NMe2)2 has 1 further Hf–C contact at a bonding distance (2.63 Å).", "ωB97M-V": 3.74, "PBE0-D3(BJ)": 3.62, "r²SCAN-D4": 3.49, "B2GP-PLYP-D3(BJ)": 3.81}, {"member": "e⁻ + Hf(SiH3)(NMe2)3 → Hf(SiH3)(NMe2)2 + NMe2⁻ (X = SiH3, silyl)", "ωB97M-V": 3.96, "PBE0-D3(BJ)": 3.83, "r²SCAN-D4": 3.74, "B2GP-PLYP-D3(BJ)": 4.05}, {"member": "e⁻ + Hf(SiCl3)(NMe2)3 → Hf(SiCl3)(NMe2)2 + NMe2⁻ (X = SiCl3, trichlorosilyl)", "ωB97M-V": 4.07, "PBE0-D3(BJ)": 3.94, "r²SCAN-D4": 3.85, "B2GP-PLYP-D3(BJ)": 4.17}, {"member": "e⁻ + Hf(GeH3)(NMe2)3 → Hf(GeH3)(NMe2)2 + NMe2⁻ (X = GeH3, germyl)", "ωB97M-V": 3.96, "PBE0-D3(BJ)": 3.83, "r²SCAN-D4": 3.74, "B2GP-PLYP-D3(BJ)": 4.06}, {"member": "e⁻ + HfF(NMe2)3 → HfF(NMe2)2 + NMe2⁻ (X = F)", "ωB97M-V": 3.65, "PBE0-D3(BJ)": 3.52, "r²SCAN-D4": 3.43, "B2GP-PLYP-D3(BJ)": 3.71}, {"member": "e⁻ + HfCl(NMe2)3 → HfCl(NMe2)2 + NMe2⁻ (X = Cl)", "ωB97M-V": 3.76, "PBE0-D3(BJ)": 3.64, "r²SCAN-D4": 3.56, "B2GP-PLYP-D3(BJ)": 3.83}, {"member": "e⁻ + HfBr(NMe2)3 → HfBr(NMe2)2 + NMe2⁻ (X = Br)", "ωB97M-V": 3.79, "PBE0-D3(BJ)": 3.68, "r²SCAN-D4": 3.59, "B2GP-PLYP-D3(BJ)": 3.87}, {"member": "e⁻ + HfI(NMe2)3 → HfI(NMe2)2 + NMe2⁻ (X = I)", "ωB97M-V": 3.83, "PBE0-D3(BJ)": 3.73, "r²SCAN-D4": 3.63, "B2GP-PLYP-D3(BJ)": 3.93}, {"member": "e⁻ + Hf(NH2)(NMe2)3 → Hf(NH2)(NMe2)2 + NMe2⁻ (X = NH2, amido)", "ωB97M-V": 3.64, "PBE0-D3(BJ)": 3.5, "r²SCAN-D4": 3.4, "B2GP-PLYP-D3(BJ)": 3.69}, {"member": "e⁻ + Hf(NHMe)(NMe2)3 → Hf(NHMe)(NMe2)2 + NMe2⁻ (X = NHMe, methylamido)", "ωB97M-V": 3.65, "PBE0-D3(BJ)": 3.5, "r²SCAN-D4": 3.4, "B2GP-PLYP-D3(BJ)": 3.69}, {"member": "e⁻ + Hf(NMe2)4 → Hf(NMe2)3 + NMe2⁻ (X = NMe2, dimethylamido)", "ωB97M-V": 3.69, "PBE0-D3(BJ)": 3.55, "r²SCAN-D4": 3.44, "B2GP-PLYP-D3(BJ)": 3.73}, {"member": "e⁻ + Hf(NMe2)3(NEtMe) → Hf(NMe2)2(NEtMe) + NMe2⁻ (X = NEtMe, ethylmethylamido)", "ωB97M-V": 3.73, "PBE0-D3(BJ)": 3.58, "r²SCAN-D4": 3.47, "B2GP-PLYP-D3(BJ)": 3.76}, {"member": "e⁻ + Hf(NMe2)3(NSi2H6) → Hf(NMe2)2(NSi2H6) + NMe2⁻ (X = NSi2H6, disilylamido)", "ωB97M-V": 3.72, "PBE0-D3(BJ)": 3.59, "r²SCAN-D4": 3.47, "B2GP-PLYP-D3(BJ)": 3.78}, {"member": "e⁻ + Hf(NMe2)3(OH) → Hf(NMe2)2(OH) + NMe2⁻ (X = OH, hydroxo)", "ωB97M-V": 3.65, "PBE0-D3(BJ)": 3.51, "r²SCAN-D4": 3.42, "B2GP-PLYP-D3(BJ)": 3.71}, {"member": "e⁻ + Hf(NMe2)3(OMe) → Hf(NMe2)2(OMe) + NMe2⁻ (X = OMe, methoxo)", "ωB97M-V": 3.63, "PBE0-D3(BJ)": 3.5, "r²SCAN-D4": 3.41, "B2GP-PLYP-D3(BJ)": 3.69}, {"member": "e⁻ + Hf(NMe2)3(OEt) → Hf(NMe2)2(OEt) + NMe2⁻ (X = OEt, ethoxo)", "ωB97M-V": 3.64, "PBE0-D3(BJ)": 3.51, "r²SCAN-D4": 3.42, "B2GP-PLYP-D3(BJ)": 3.69}, {"member": "e⁻ + Hf(NMe2)3(OiPr) → Hf(NMe2)2(OiPr) + NMe2⁻ (X = OiPr, isopropoxo)", "ωB97M-V": 3.64, "PBE0-D3(BJ)": 3.51, "r²SCAN-D4": 3.42, "B2GP-PLYP-D3(BJ)": 3.69}, {"member": "e⁻ + Hf(NMe2)3(OSiH3) → Hf(NMe2)2(OSiH3) + NMe2⁻ (X = OSiH3, siloxo)", "ωB97M-V": 3.68, "PBE0-D3(BJ)": 3.54, "r²SCAN-D4": 3.45, "B2GP-PLYP-D3(BJ)": 3.73}, {"member": "e⁻ + Hf(NMe2)3(SMe) → Hf(NMe2)2(SMe) + NMe2⁻ (X = SMe, methanethiolato)", "ωB97M-V": 3.77, "PBE0-D3(BJ)": 3.65, "r²SCAN-D4": 3.54, "B2GP-PLYP-D3(BJ)": 3.84}, {"member": "e⁻ + Hf(NMe2)3(O2CH) → Hf(NMe2)2(O2CH) + NMe2⁻ (X = O2CH, formato)", "ωB97M-V": 3.75, "PBE0-D3(BJ)": 3.65, "r²SCAN-D4": 3.57, "B2GP-PLYP-D3(BJ)": 3.83}, {"member": "e⁻ + Hf(NMe2)3(OAc) → Hf(NMe2)2(OAc) + NMe2⁻ (X = OAc, acetato)", "ωB97M-V": 3.75, "PBE0-D3(BJ)": 3.62, "r²SCAN-D4": 3.53, "B2GP-PLYP-D3(BJ)": 3.81}], "agreement": {"margin": 0.05, "all methods": {"on_each_member's_sign": {"agree": 29, "disagree": 0}, "on_each_pair's_order": {"agree": 302, "disagree": 0, "too_close_to_tell": 104}}, "PBE0-D3(BJ) against ωB97M-V": {"on_each_member's_sign": {"agree": 29, "disagree": 0}, "on_each_pair's_order": {"agree": 313, "disagree": 0, "too_close_to_tell": 93}, "mean_difference": -0.132, "mean_absolute_difference_as_percent_of_the_mean_size": 3.6, "mean_absolute_difference_in_changes_between_members_as_percent_of_their_mean_size": 10.6}, "r²SCAN-D4 against ωB97M-V": {"on_each_member's_sign": {"agree": 29, "disagree": 0}, "on_each_pair's_order": {"agree": 305, "disagree": 0, "too_close_to_tell": 101}, "mean_difference": -0.228, "mean_absolute_difference_as_percent_of_the_mean_size": 6.2, "mean_absolute_difference_in_changes_between_members_as_percent_of_their_mean_size": 12.2}, "B2GP-PLYP-D3(BJ) against ωB97M-V": {"on_each_member's_sign": {"agree": 29, "disagree": 0}, "on_each_pair's_order": {"agree": 317, "disagree": 0, "too_close_to_tell": 89}, "mean_difference": 0.0659, "mean_absolute_difference_as_percent_of_the_mean_size": 1.8, "mean_absolute_difference_in_changes_between_members_as_percent_of_their_mean_size": 11.3}}}, {"quantity": "the threshold at 0 K of dissociative ionisation, in eV", "methods_and_checks": ["A threshold is the least energy that an electron has to bring for the parts at rest, with no barrier or resonance calculated, and a negative one means that the step gives out energy. Single points in PySCF, in a triple-zeta basis with diffuse functions (quadruple zeta for CCSD(T)), on ωB97X-D3(BJ) structures, with a shared spin–orbit shift and, unless the value is vertical, zero-point energy. A member may never have been made. Each ion has the lowest form that any start reached. Other isomers weren't searched for, and may lie lower. The check that follows covers only the members that are marked as within it. On 16 measured thresholds of dissociative ionisation (of halomethanes, three hydrides and three carbonyls), ωB97M-V is off by a mean of 0.25 eV (2.1%), which passes the limit of 3% that was set beforehand, as do its trends."], "members": [{"member": "e⁻ + HfCp(NMe2)3 → HfCp(NMe2)2⁺ + NMe2 + 2 e⁻ (X = Cp)", "ωB97M-V": 9.14, "PBE0-D3(BJ)": 8.95, "r²SCAN-D4": 8.92, "B2GP-PLYP-D3(BJ)": 9.15}, {"member": "e⁻ + Hf(MeCp)(NMe2)3 → Hf(MeCp)(NMe2)2⁺ + NMe2 + 2 e⁻ (X = MeCp, methylcyclopentadienyl)", "ωB97M-V": 9.08, "PBE0-D3(BJ)": 8.89, "r²SCAN-D4": 8.85, "B2GP-PLYP-D3(BJ)": 9.09}, {"member": "e⁻ + Hf(EtCp)(NMe2)3 → Hf(EtCp)(NMe2)2⁺ (rearranged) + NMe2 + 2 e⁻ (X = EtCp, ethylcyclopentadienyl)", "note": "Hf(EtCp)(NMe2)2⁺ has 1 new Hf–C contact at a bonding distance (2.71 Å). So this value isn't comparable with an intact ion's.", "ωB97M-V": 8.78, "PBE0-D3(BJ)": 8.59, "r²SCAN-D4": 8.53, "B2GP-PLYP-D3(BJ)": 8.77}, {"member": "e⁻ + Hf(allyl)(NMe2)3 → Hf(allyl)(NMe2)2⁺ + NMe2 + 2 e⁻ (X = allyl, allyl)", "ωB97M-V": 8.94, "PBE0-D3(BJ)": 8.76, "r²SCAN-D4": 8.74, "B2GP-PLYP-D3(BJ)": 8.97}, {"member": "e⁻ + HfH(NMe2)3 → HfH(NMe2)2⁺ + NMe2 + 2 e⁻ (X = H)", "ωB97M-V": 10.04, "PBE0-D3(BJ)": 9.84, "r²SCAN-D4": 9.82, "B2GP-PLYP-D3(BJ)": 10.05}, {"member": "e⁻ + HfEt(NMe2)3 → HfEt(NMe2)2⁺ (rearranged) + NMe2 + 2 e⁻ (X = Et)", "note": "HfEt(NMe2)2⁺ has 1 new Hf–C contact at a bonding distance (2.53 Å) and 1 new Hf–H contact at a bonding distance (2.13 Å). So this value isn't comparable with an intact ion's.", "ωB97M-V": 9.54, "PBE0-D3(BJ)": 9.34, "r²SCAN-D4": 9.28, "B2GP-PLYP-D3(BJ)": 9.56}, {"member": "e⁻ + Hf(iPr)(NMe2)3 → Hf(iPr)(NMe2)2⁺ (rearranged) + NMe2 + 2 e⁻ (X = iPr, isopropyl)", "note": "Hf(iPr)(NMe2)2⁺ has 1 new Hf–C contact at a bonding distance (2.51 Å) and 1 new Hf–H contact at a bonding distance (2.18 Å). So this value isn't comparable with an intact ion's.", "ωB97M-V": 9.54, "PBE0-D3(BJ)": 9.33, "r²SCAN-D4": 9.28, "B2GP-PLYP-D3(BJ)": 9.56}, {"member": "e⁻ + Hf(CF3)(NMe2)3 → Hf(CF3)(NMe2)2⁺ (rearranged) + NMe2 + 2 e⁻ (X = CF3, trifluoromethyl)", "note": "Hf(CF3)(NMe2)2⁺ has 1 stretched or broken C–F bond (3.44 Å) and 1 new C–N contact at a bonding distance (1.52 Å). So this value isn't comparable with an intact ion's.", "ωB97M-V": 8.48, "PBE0-D3(BJ)": 8.35, "r²SCAN-D4": 8.26, "B2GP-PLYP-D3(BJ)": 8.52}, {"member": "e⁻ + Hf(vinyl)(NMe2)3 → Hf(vinyl)(NMe2)2⁺ + NMe2 + 2 e⁻ (X = vinyl, vinyl)", "ωB97M-V": 9.6, "PBE0-D3(BJ)": 9.43, "r²SCAN-D4": 9.35, "B2GP-PLYP-D3(BJ)": 9.62}, {"member": "e⁻ + Hf(SiH3)(NMe2)3 → Hf(SiH3)(NMe2)2⁺ + NMe2 + 2 e⁻ (X = SiH3, silyl)", "ωB97M-V": 10.13, "PBE0-D3(BJ)": 9.93, "r²SCAN-D4": 9.89, "B2GP-PLYP-D3(BJ)": 10.13}, {"member": "e⁻ + Hf(SiCl3)(NMe2)3 → Hf(SiCl3)(NMe2)2⁺ (rearranged) + NMe2 + 2 e⁻ (X = SiCl3, trichlorosilyl)", "note": "Hf(SiCl3)(NMe2)2⁺ has 1 new Hf–Cl contact at a bonding distance (2.39 Å). So this value isn't comparable with an intact ion's.", "ωB97M-V": 9.52, "PBE0-D3(BJ)": 9.39, "r²SCAN-D4": 9.29, "B2GP-PLYP-D3(BJ)": 9.46}, {"member": "e⁻ + HfF(NMe2)3 → HfF(NMe2)2⁺ + NMe2 + 2 e⁻ (X = F)", "ωB97M-V": 10.08, "PBE0-D3(BJ)": 9.9, "r²SCAN-D4": 9.85, "B2GP-PLYP-D3(BJ)": 10.09}, {"member": "e⁻ + HfCl(NMe2)3 → HfCl(NMe2)2⁺ + NMe2 + 2 e⁻ (X = Cl)", "ωB97M-V": 10.19, "PBE0-D3(BJ)": 10.01, "r²SCAN-D4": 9.95, "B2GP-PLYP-D3(BJ)": 10.21}, {"member": "e⁻ + HfBr(NMe2)3 → HfBr(NMe2)2⁺ + NMe2 + 2 e⁻ (X = Br)", "ωB97M-V": 10.21, "PBE0-D3(BJ)": 10.02, "r²SCAN-D4": 9.96, "B2GP-PLYP-D3(BJ)": 10.22}, {"member": "e⁻ + HfI(NMe2)3 → HfI(NMe2)2⁺ + NMe2 + 2 e⁻ (X = I)", "ωB97M-V": 10.24, "PBE0-D3(BJ)": 10.04, "r²SCAN-D4": 9.97, "B2GP-PLYP-D3(BJ)": 10.22}, {"member": "e⁻ + Hf(NH2)(NMe2)3 → Hf(NH2)(NMe2)2⁺ + NMe2 + 2 e⁻ (X = NH2, amido)", "ωB97M-V": 9.52, "PBE0-D3(BJ)": 9.32, "r²SCAN-D4": 9.27, "B2GP-PLYP-D3(BJ)": 9.52}, {"member": "e⁻ + Hf(NHMe)(NMe2)3 → Hf(NHMe)(NMe2)2⁺ + NMe2 + 2 e⁻ (X = NHMe, methylamido)", "ωB97M-V": 9.42, "PBE0-D3(BJ)": 9.23, "r²SCAN-D4": 9.14, "B2GP-PLYP-D3(BJ)": 9.41}, {"member": "e⁻ + Hf(NMe2)4 → Hf(NMe2)3⁺ + NMe2 + 2 e⁻ (X = NMe2, dimethylamido)", "ωB97M-V": 9.38, "PBE0-D3(BJ)": 9.19, "r²SCAN-D4": 9.09, "B2GP-PLYP-D3(BJ)": 9.36}, {"member": "e⁻ + Hf(NMe2)3(NEtMe) → Hf(NMe2)2(NEtMe)⁺ + NMe2 + 2 e⁻ (X = NEtMe, ethylmethylamido)", "ωB97M-V": 9.38, "PBE0-D3(BJ)": 9.17, "r²SCAN-D4": 9.07, "B2GP-PLYP-D3(BJ)": 9.34}, {"member": "e⁻ + Hf(NMe2)3(NSi2H6) → Hf(NMe2)2(NSi2H6)⁺ (rearranged) + NMe2 + 2 e⁻ (X = NSi2H6, disilylamido)", "note": "Hf(NMe2)2(NSi2H6)⁺ has 1 new Hf–Si contact at a bonding distance (2.83 Å) and 2 new Hf–H contacts at a bonding distance (2.12 Å). So this value isn't comparable with an intact ion's.", "ωB97M-V": 9.19, "PBE0-D3(BJ)": 8.98, "r²SCAN-D4": 8.91, "B2GP-PLYP-D3(BJ)": 9.14}, {"member": "e⁻ + Hf(NMe2)3(OH) → Hf(NMe2)2(OH)⁺ + NMe2 + 2 e⁻ (X = OH, hydroxo)", "ωB97M-V": 9.67, "PBE0-D3(BJ)": 9.48, "r²SCAN-D4": 9.42, "B2GP-PLYP-D3(BJ)": 9.68}, {"member": "e⁻ + Hf(NMe2)3(OMe) → Hf(NMe2)2(OMe)⁺ + NMe2 + 2 e⁻ (X = OMe, methoxo)", "ωB97M-V": 9.55, "PBE0-D3(BJ)": 9.37, "r²SCAN-D4": 9.29, "B2GP-PLYP-D3(BJ)": 9.54}, {"member": "e⁻ + Hf(NMe2)3(OEt) → Hf(NMe2)2(OEt)⁺ + NMe2 + 2 e⁻ (X = OEt, ethoxo)", "ωB97M-V": 9.51, "PBE0-D3(BJ)": 9.32, "r²SCAN-D4": 9.25, "B2GP-PLYP-D3(BJ)": 9.49}, {"member": "e⁻ + Hf(NMe2)3(OiPr) → Hf(NMe2)2(OiPr)⁺ + NMe2 + 2 e⁻ (X = OiPr, isopropoxo)", "ωB97M-V": 9.48, "PBE0-D3(BJ)": 9.3, "r²SCAN-D4": 9.22, "B2GP-PLYP-D3(BJ)": 9.47}, {"member": "e⁻ + Hf(NMe2)3(OSiH3) → Hf(NMe2)2(OSiH3)⁺ + NMe2 + 2 e⁻ (X = OSiH3, siloxo)", "ωB97M-V": 9.78, "PBE0-D3(BJ)": 9.6, "r²SCAN-D4": 9.54, "B2GP-PLYP-D3(BJ)": 9.78}, {"member": "e⁻ + Hf(NMe2)3(SMe) → Hf(NMe2)2(SMe)⁺ + NMe2 + 2 e⁻ (X = SMe, methanethiolato)", "ωB97M-V": 9.81, "PBE0-D3(BJ)": 9.61, "r²SCAN-D4": 9.52, "B2GP-PLYP-D3(BJ)": 9.8}, {"member": "e⁻ + Hf(NMe2)3(O2CH) → Hf(NMe2)2(O2CH)⁺ + NMe2 + 2 e⁻ (X = O2CH, formato)", "ωB97M-V": 9.26, "PBE0-D3(BJ)": 9.1, "r²SCAN-D4": 9.08, "B2GP-PLYP-D3(BJ)": 9.31}, {"member": "e⁻ + Hf(NMe2)3(OAc) → Hf(NMe2)2(OAc)⁺ + NMe2 + 2 e⁻ (X = OAc, acetato)", "ωB97M-V": 9.04, "PBE0-D3(BJ)": 8.84, "r²SCAN-D4": 8.82, "B2GP-PLYP-D3(BJ)": 9.07}], "agreement": {"margin": 0.05, "all methods": {"on_each_member's_sign": {"agree": 28, "disagree": 0}, "on_each_pair's_order": {"agree": 340, "disagree": 2, "too_close_to_tell": 36}}, "PBE0-D3(BJ) against ωB97M-V": {"on_each_member's_sign": {"agree": 28, "disagree": 0}, "on_each_pair's_order": {"agree": 344, "disagree": 0, "too_close_to_tell": 34}, "mean_difference": -0.186, "mean_absolute_difference_as_percent_of_the_mean_size": 2.0, "mean_absolute_difference_in_changes_between_members_as_percent_of_their_mean_size": 4.0}, "r²SCAN-D4 against ωB97M-V": {"on_each_member's_sign": {"agree": 28, "disagree": 0}, "on_each_pair's_order": {"agree": 346, "disagree": 0, "too_close_to_tell": 32}, "mean_difference": -0.248, "mean_absolute_difference_as_percent_of_the_mean_size": 2.6, "mean_absolute_difference_in_changes_between_members_as_percent_of_their_mean_size": 6.3}, "B2GP-PLYP-D3(BJ) against ωB97M-V": {"on_each_member's_sign": {"agree": 28, "disagree": 0}, "on_each_pair's_order": {"agree": 344, "disagree": 0, "too_close_to_tell": 34}, "mean_difference": 0.00107, "mean_absolute_difference_as_percent_of_the_mean_size": 0.2, "mean_absolute_difference_in_changes_between_members_as_percent_of_their_mean_size": 5.6}}}, {"quantity": "the threshold at 0 K of dissociative attachment, with the electron on what remains, in eV", "methods_and_checks": ["A threshold is the least energy that an electron has to bring for the parts at rest, with no barrier or resonance calculated, and a negative one means that the step gives out energy. Single points in PySCF, in a triple-zeta basis with diffuse functions (quadruple zeta for CCSD(T)), on ωB97X-D3(BJ) structures, with a shared spin–orbit shift and, unless the value is vertical, zero-point energy. A member may never have been made. Each ion has the lowest form that any start reached. Other isomers weren't searched for, and may lie lower. Thresholds of attachment aren't checked against measurements."], "members": [{"member": "e⁻ + HfCp(NMe2)3 → HfCp(NMe2)2⁻ + NMe2 (X = Cp)", "ωB97M-V": 3.94, "PBE0-D3(BJ)": 3.72, "r²SCAN-D4": 3.62, "B2GP-PLYP-D3(BJ)": 3.88}, {"member": "e⁻ + Hf(MeCp)(NMe2)3 → Hf(MeCp)(NMe2)2⁻ + NMe2 (X = MeCp, methylcyclopentadienyl)", "ωB97M-V": 3.91, "PBE0-D3(BJ)": 3.7, "r²SCAN-D4": 3.59, "B2GP-PLYP-D3(BJ)": 3.86}, {"member": "e⁻ + Hf(EtCp)(NMe2)3 → Hf(EtCp)(NMe2)2⁻ + NMe2 (X = EtCp, ethylcyclopentadienyl)", "ωB97M-V": 3.88, "PBE0-D3(BJ)": 3.63, "r²SCAN-D4": 3.52, "B2GP-PLYP-D3(BJ)": 3.78}, {"member": "e⁻ + Hf(allyl)(NMe2)3 → Hf(allyl)(NMe2)2⁻ + NMe2 (X = allyl, allyl)", "ωB97M-V": 3.13, "PBE0-D3(BJ)": 3.0, "r²SCAN-D4": 3.0, "B2GP-PLYP-D3(BJ)": 3.26}, {"member": "e⁻ + HfH(NMe2)3 → HfH(NMe2)2⁻ + NMe2 (X = H)", "ωB97M-V": 4.28, "PBE0-D3(BJ)": 4.13, "r²SCAN-D4": 4.02, "B2GP-PLYP-D3(BJ)": 4.31}, {"member": "e⁻ + HfEt(NMe2)3 → HfEt(NMe2)2⁻ + NMe2 (X = Et)", "ωB97M-V": 4.1, "PBE0-D3(BJ)": 3.89, "r²SCAN-D4": 3.81, "B2GP-PLYP-D3(BJ)": 4.04}, {"member": "e⁻ + Hf(iPr)(NMe2)3 → Hf(iPr)(NMe2)2⁻ + NMe2 (X = iPr, isopropyl)", "ωB97M-V": 4.12, "PBE0-D3(BJ)": 3.94, "r²SCAN-D4": 3.86, "B2GP-PLYP-D3(BJ)": 4.12}, {"member": "e⁻ + Hf(CF3)(NMe2)3 → Hf(CF3)(NMe2)2⁻ + NMe2 (X = CF3, trifluoromethyl)", "ωB97M-V": 3.86, "PBE0-D3(BJ)": 3.81, "r²SCAN-D4": 3.7, "B2GP-PLYP-D3(BJ)": 3.96}, {"member": "e⁻ + Hf(vinyl)(NMe2)3 → Hf(vinyl)(NMe2)2⁻ + NMe2 (X = vinyl, vinyl)", "ωB97M-V": 4.12, "PBE0-D3(BJ)": 3.94, "r²SCAN-D4": 3.82, "B2GP-PLYP-D3(BJ)": 4.1}, {"member": "e⁻ + Hf(SiH3)(NMe2)3 → Hf(SiH3)(NMe2)2⁻ + NMe2 (X = SiH3, silyl)", "note": "The triplet of Hf(SiH3)(NMe2)2⁻ lies too close to its singlet to be sure of its spin. In ωB97M-V, Hf(SiH3)(NMe2)2⁻ is a mixture of spins (⟨S²⟩ is 0.30, against 0.00 for a pure singlet), and no energy is corrected for that.", "ωB97M-V": 4.06, "PBE0-D3(BJ)": 3.85, "r²SCAN-D4": 3.72, "B2GP-PLYP-D3(BJ)": 4.19}, {"member": "e⁻ + Hf(SiCl3)(NMe2)3 → Hf(SiCl3)(NMe2)2⁻ + NMe2 (X = SiCl3, trichlorosilyl)", "note": "The singlet of Hf(SiCl3)(NMe2)2⁻ lies too close to its triplet to be sure of its spin.", "ωB97M-V": 3.49, "PBE0-D3(BJ)": 3.22, "r²SCAN-D4": 3.11, "B2GP-PLYP-D3(BJ)": 3.65}, {"member": "e⁻ + HfF(NMe2)3 → HfF(NMe2)2⁻ + NMe2 (X = F)", "ωB97M-V": 3.75, "PBE0-D3(BJ)": 3.62, "r²SCAN-D4": 3.59, "B2GP-PLYP-D3(BJ)": 3.77}, {"member": "e⁻ + HfCl(NMe2)3 → HfCl(NMe2)2⁻ + NMe2 (X = Cl)", "ωB97M-V": 3.76, "PBE0-D3(BJ)": 3.69, "r²SCAN-D4": 3.65, "B2GP-PLYP-D3(BJ)": 3.82}, {"member": "e⁻ + HfBr(NMe2)3 → HfBr(NMe2)2⁻ + NMe2 (X = Br)", "ωB97M-V": 3.76, "PBE0-D3(BJ)": 3.69, "r²SCAN-D4": 3.66, "B2GP-PLYP-D3(BJ)": 3.82}, {"member": "e⁻ + HfI(NMe2)3 → HfI(NMe2)2⁻ + NMe2 (X = I)", "ωB97M-V": 3.77, "PBE0-D3(BJ)": 3.71, "r²SCAN-D4": 3.67, "B2GP-PLYP-D3(BJ)": 3.85}, {"member": "e⁻ + Hf(NH2)(NMe2)3 → Hf(NH2)(NMe2)2⁻ + NMe2 (X = NH2, amido)", "ωB97M-V": 3.94, "PBE0-D3(BJ)": 3.79, "r²SCAN-D4": 3.74, "B2GP-PLYP-D3(BJ)": 3.9}, {"member": "e⁻ + Hf(NHMe)(NMe2)3 → Hf(NHMe)(NMe2)2⁻ + NMe2 (X = NHMe, methylamido)", "ωB97M-V": 3.95, "PBE0-D3(BJ)": 3.8, "r²SCAN-D4": 3.74, "B2GP-PLYP-D3(BJ)": 3.95}, {"member": "e⁻ + Hf(NMe2)4 → Hf(NMe2)3⁻ + NMe2 (X = NMe2, dimethylamido)", "ωB97M-V": 4.04, "PBE0-D3(BJ)": 3.85, "r²SCAN-D4": 3.76, "B2GP-PLYP-D3(BJ)": 3.98}, {"member": "e⁻ + Hf(NMe2)3(NEtMe) → Hf(NMe2)2(NEtMe)⁻ + NMe2 (X = NEtMe, ethylmethylamido)", "ωB97M-V": 4.07, "PBE0-D3(BJ)": 3.89, "r²SCAN-D4": 3.79, "B2GP-PLYP-D3(BJ)": 4.03}, {"member": "e⁻ + Hf(NMe2)3(NSi2H6) → Hf(NMe2)2(NSi2H6)⁻ + NMe2 (X = NSi2H6, disilylamido)", "ωB97M-V": 3.6, "PBE0-D3(BJ)": 3.44, "r²SCAN-D4": 3.33, "B2GP-PLYP-D3(BJ)": 3.66}, {"member": "e⁻ + Hf(NMe2)3(OH) → Hf(NMe2)2(OH)⁻ + NMe2 (X = OH, hydroxo)", "ωB97M-V": 3.86, "PBE0-D3(BJ)": 3.69, "r²SCAN-D4": 3.64, "B2GP-PLYP-D3(BJ)": 3.87}, {"member": "e⁻ + Hf(NMe2)3(OMe) → Hf(NMe2)2(OMe)⁻ + NMe2 (X = OMe, methoxo)", "ωB97M-V": 3.9, "PBE0-D3(BJ)": 3.77, "r²SCAN-D4": 3.73, "B2GP-PLYP-D3(BJ)": 3.91}, {"member": "e⁻ + Hf(NMe2)3(OEt) → Hf(NMe2)2(OEt)⁻ + NMe2 (X = OEt, ethoxo)", "ωB97M-V": 3.9, "PBE0-D3(BJ)": 3.78, "r²SCAN-D4": 3.73, "B2GP-PLYP-D3(BJ)": 3.91}, {"member": "e⁻ + Hf(NMe2)3(OiPr) → Hf(NMe2)2(OiPr)⁻ + NMe2 (X = OiPr, isopropoxo)", "ωB97M-V": 3.91, "PBE0-D3(BJ)": 3.8, "r²SCAN-D4": 3.74, "B2GP-PLYP-D3(BJ)": 3.93}, {"member": "e⁻ + Hf(NMe2)3(OSiH3) → Hf(NMe2)2(OSiH3)⁻ + NMe2 (X = OSiH3, siloxo)", "ωB97M-V": 3.75, "PBE0-D3(BJ)": 3.63, "r²SCAN-D4": 3.57, "B2GP-PLYP-D3(BJ)": 3.79}, {"member": "e⁻ + Hf(NMe2)3(SMe) → Hf(NMe2)2(SMe)⁻ + NMe2 (X = SMe, methanethiolato)", "ωB97M-V": 3.93, "PBE0-D3(BJ)": 3.85, "r²SCAN-D4": 3.79, "B2GP-PLYP-D3(BJ)": 3.97}, {"member": "e⁻ + Hf(NMe2)3(O2CH) → Hf(NMe2)2(O2CH)⁻ + NMe2 (X = O2CH, formato)", "ωB97M-V": 3.84, "PBE0-D3(BJ)": 3.74, "r²SCAN-D4": 3.68, "B2GP-PLYP-D3(BJ)": 3.87}, {"member": "e⁻ + Hf(NMe2)3(OAc) → Hf(NMe2)2(OAc)⁻ + NMe2 (X = OAc, acetato)", "ωB97M-V": 3.9, "PBE0-D3(BJ)": 3.77, "r²SCAN-D4": 3.7, "B2GP-PLYP-D3(BJ)": 3.89}], "agreement": {"margin": 0.05, "all methods": {"on_each_member's_sign": {"agree": 28, "disagree": 0}, "on_each_pair's_order": {"agree": 232, "disagree": 16, "too_close_to_tell": 130}}, "PBE0-D3(BJ) against ωB97M-V": {"on_each_member's_sign": {"agree": 28, "disagree": 0}, "on_each_pair's_order": {"agree": 261, "disagree": 4, "too_close_to_tell": 113}, "mean_difference": -0.149, "mean_absolute_difference_as_percent_of_the_mean_size": 3.9, "mean_absolute_difference_in_changes_between_members_as_percent_of_their_mean_size": 29.0}, "r²SCAN-D4 against ωB97M-V": {"on_each_member's_sign": {"agree": 28, "disagree": 0}, "on_each_pair's_order": {"agree": 240, "disagree": 11, "too_close_to_tell": 127}, "mean_difference": -0.223, "mean_absolute_difference_as_percent_of_the_mean_size": 5.8, "mean_absolute_difference_in_changes_between_members_as_percent_of_their_mean_size": 41.5}, "B2GP-PLYP-D3(BJ) against ωB97M-V": {"on_each_member's_sign": {"agree": 28, "disagree": 0}, "on_each_pair's_order": {"agree": 264, "disagree": 5, "too_close_to_tell": 109}, "mean_difference": 0.0196, "mean_absolute_difference_as_percent_of_the_mean_size": 1.3, "mean_absolute_difference_in_changes_between_members_as_percent_of_their_mean_size": 31.8}}}]}